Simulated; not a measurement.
{"formula": "TiSn7O16", "space_group": "Immm", "property": "shifts of the vibrations at Γ with pressure", "method": {"name": "harmonic modes at Γ, from force constants by perturbation theory in r²SCAN, in cells with 2% less and more volume, with the shape and atoms relaxed", "program": "The DFT code, with our own scripts for the modes and their slopes", "known_error": "In our tests on 14 insulators without moments, half of 62 measured slopes, all under 10 cm⁻¹ per GPa, were met within 0.4, and nine in ten within 1.1."}, "notes": ["A Grüneisen parameter is −d ln ν/d ln V, and a slope is that times the frequency over the bulk modulus, both at zero pressure and 0 K.", "In our tests, two codes' Grüneisen parameters differed by up to 0.15 for lines above 170 cm⁻¹, and mostly by up to 0.4 for those from 90 to 150, and none under 90 was compared. For a line near 90 cm⁻¹ that pressure softens fast, they were −5.9 and −4.4.", "Polar modes are taken at their transverse frequencies.", "The values leave out spin–orbit coupling.", "The remaining notes are on the crystal's structure and ground state.", "The gap in r²SCAN is typically 20 to 30% too narrow, by our tests."], "structure": {"cell": {"a": 6.7, "b": 6.708, "c": 12.692}, "sites": [["Ti", "2a", 0, 0, 0], ["Sn", "2c", 0.5, 0.5, 0], ["Sn", "4i", 0, 0, 0.2474], ["Sn", "4j", 0.5, 0, 0.1236], ["Sn", "4j", 0.5, 0, 0.3757], ["O", "4e", 0.2988, 0, 0], ["O", "4f", 0.1955, 0.5, 0], ["O", "8l", 0, 0.1904, 0.1189], ["O", "8l", 0, 0.1944, 0.374], ["O", "8m", 0.3058, 0, 0.2499]], "relaxed_in": "r²SCAN", "starting_structure": "an ordered model of a disordered alloy, made by putting other elements into a structure from the Materials Project or the Crystallography Open Database and relaxing it with the learned potential PET-OMat"}, "values": {"highest_mode_slope_cm-1_per_GPa": 6.0, "highest_mode_gruneisen_parameter": 1.62, "least_gruneisen_parameter_of_modes_from_50_cm-1": -6.0, "modes": [{"frequency_cm-1": 99, "symmetry": "B2u", "allowed_in": "infrared", "gruneisen_parameter": 1.0, "slope_cm-1_per_GPa": 0.5, "kinetic_energy_and_motion": "Sn 73%, Ti 22%"}, {"frequency_cm-1": 100, "symmetry": "B3g", "allowed_in": "Raman", "gruneisen_parameter": -0.5, "slope_cm-1_per_GPa": -0.2, "kinetic_energy_and_motion": "Sn 93%"}, {"frequency_cm-1": 101, "symmetry": "B2g", "allowed_in": "Raman", "gruneisen_parameter": -0.6, "slope_cm-1_per_GPa": -0.3, "kinetic_energy_and_motion": "Sn 93%"}, {"frequency_cm-1": 106, "symmetry": "B3u", "allowed_in": "infrared", "gruneisen_parameter": -0.2, "slope_cm-1_per_GPa": -0.1, "kinetic_energy_and_motion": "Sn 84%"}, {"frequency_cm-1": 123, "symmetry": "B1g", "allowed_in": "Raman", "gruneisen_parameter": -6.0, "slope_cm-1_per_GPa": -3.6, "kinetic_energy_and_motion": "O 100%"}, {"frequency_cm-1": 131, "symmetry": "B2u", "allowed_in": "infrared", "gruneisen_parameter": 0.4, "slope_cm-1_per_GPa": 0.2, "kinetic_energy_and_motion": "Sn 84%"}, {"frequency_cm-1": 136, "symmetry": "B2g", "allowed_in": "Raman", "gruneisen_parameter": -0.5, "slope_cm-1_per_GPa": -0.3, "kinetic_energy_and_motion": "Sn 94%"}, {"frequency_cm-1": 149, "symmetry": "B1u", "allowed_in": "infrared", "gruneisen_parameter": 0.4, "slope_cm-1_per_GPa": 0.3, "kinetic_energy_and_motion": "Sn 87%"}, {"frequency_cm-1": 183, "symmetry": "B3g", "allowed_in": "Raman", "gruneisen_parameter": 1.74, "slope_cm-1_per_GPa": 1.6, "kinetic_energy_and_motion": "Sn 96%"}, {"frequency_cm-1": 194, "symmetry": "B3g", "allowed_in": "Raman", "gruneisen_parameter": 0.62, "slope_cm-1_per_GPa": 0.6, "kinetic_energy_and_motion": "O 50%, Sn 50%"}, {"frequency_cm-1": 197, "symmetry": "B3u", "allowed_in": "infrared", "gruneisen_parameter": 1.99, "slope_cm-1_per_GPa": 1.9, "kinetic_energy_and_motion": "Sn 82%"}, {"frequency_cm-1": 203, "symmetry": "B2g", "allowed_in": "Raman", "gruneisen_parameter": 0.65, "slope_cm-1_per_GPa": 0.6, "kinetic_energy_and_motion": "Sn 52%, O 48%"}, {"frequency_cm-1": 205, "symmetry": "B2u", "allowed_in": "infrared", "gruneisen_parameter": 0.33, "slope_cm-1_per_GPa": 0.3, "kinetic_energy_and_motion": "O 58%, Sn 34%"}, {"frequency_cm-1": 211, "symmetry": "B3u", "allowed_in": "infrared", "gruneisen_parameter": 1.36, "slope_cm-1_per_GPa": 1.4, "kinetic_energy_and_motion": "O 53%, Ti 25%, Sn 23%"}, {"frequency_cm-1": 224, "symmetry": "Ag", "allowed_in": "Raman", "gruneisen_parameter": 0.71, "slope_cm-1_per_GPa": 0.8, "kinetic_energy_and_motion": "Sn 91%"}, {"frequency_cm-1": 229, "symmetry": "B1u", "allowed_in": "infrared", "gruneisen_parameter": 0.72, "slope_cm-1_per_GPa": 0.8, "kinetic_energy_and_motion": "Sn 91%"}, {"frequency_cm-1": 233, "symmetry": "Ag", "allowed_in": "Raman", "gruneisen_parameter": 0.68, "slope_cm-1_per_GPa": 0.8, "kinetic_energy_and_motion": "Sn 91%"}, {"frequency_cm-1": 240, "symmetry": "Au", "allowed_in": "neither Raman nor infrared", "gruneisen_parameter": -0.53, "slope_cm-1_per_GPa": -0.6, "kinetic_energy_and_motion": "O 100%"}, {"frequency_cm-1": 241, "symmetry": "B2u", "allowed_in": "infrared", "gruneisen_parameter": -0.2, "slope_cm-1_per_GPa": -0.2, "kinetic_energy_and_motion": "O 85%"}, {"frequency_cm-1": 247, "symmetry": "B3u", "allowed_in": "infrared", "gruneisen_parameter": -0.19, "slope_cm-1_per_GPa": -0.2, "kinetic_energy_and_motion": "O 82%, Sn 18%"}, {"frequency_cm-1": 256, "symmetry": "B1u", "allowed_in": "infrared", "gruneisen_parameter": 0.76, "slope_cm-1_per_GPa": 0.9, "kinetic_energy_and_motion": "Sn 77%"}, {"frequency_cm-1": 257, "symmetry": "Au", "allowed_in": "neither Raman nor infrared", "gruneisen_parameter": -0.37, "slope_cm-1_per_GPa": -0.5, "kinetic_energy_and_motion": "O 100%"}, {"frequency_cm-1": 258, "symmetry": "B1g", "allowed_in": "Raman", "gruneisen_parameter": -0.42, "slope_cm-1_per_GPa": -0.5, "kinetic_energy_and_motion": "O 100%"}, {"frequency_cm-1": 263, "symmetry": "B1g", "allowed_in": "Raman", "gruneisen_parameter": -0.26, "slope_cm-1_per_GPa": -0.3, "kinetic_energy_and_motion": "O 100%"}, {"frequency_cm-1": 270, "symmetry": "B2u", "allowed_in": "infrared", "gruneisen_parameter": -0.1, "slope_cm-1_per_GPa": -0.1, "kinetic_energy_and_motion": "O 96%"}, {"frequency_cm-1": 283, "symmetry": "B2g", "allowed_in": "Raman", "gruneisen_parameter": -0.02, "slope_cm-1_per_GPa": 0.0, "kinetic_energy_and_motion": "O 96%"}, {"frequency_cm-1": 287, "symmetry": "B1g", "allowed_in": "Raman", "gruneisen_parameter": 0.05, "slope_cm-1_per_GPa": 0.1, "kinetic_energy_and_motion": "O 100%"}, {"frequency_cm-1": 290, "symmetry": "Au", "allowed_in": "neither Raman nor infrared", "gruneisen_parameter": -0.08, "slope_cm-1_per_GPa": -0.1, "kinetic_energy_and_motion": "O 100%"}, {"frequency_cm-1": 291, "symmetry": "B3u", "allowed_in": "infrared", "gruneisen_parameter": 2.67, "slope_cm-1_per_GPa": 3.8, "kinetic_energy_and_motion": "Sn 70%, Ti 24%"}, {"frequency_cm-1": 293, "symmetry": "B2u", "allowed_in": "infrared", "gruneisen_parameter": 1.58, "slope_cm-1_per_GPa": 2.2, "kinetic_energy_and_motion": "Sn 74%, O 18%"}, {"frequency_cm-1": 303, "symmetry": "Ag", "allowed_in": "Raman", "gruneisen_parameter": 0.96, "slope_cm-1_per_GPa": 1.4, "kinetic_energy_and_motion": "Sn 96%"}, {"frequency_cm-1": 304, "symmetry": "B3g", "allowed_in": "Raman", "gruneisen_parameter": 1.21, "slope_cm-1_per_GPa": 1.8, "kinetic_energy_and_motion": "Sn 50%, O 50%"}, {"frequency_cm-1": 322, "symmetry": "B3u", "allowed_in": "infrared", "gruneisen_parameter": 2.48, "slope_cm-1_per_GPa": 3.9, "kinetic_energy_and_motion": "O 49%, Sn 30%, Ti 20%"}, {"frequency_cm-1": 323, "symmetry": "B2g", "allowed_in": "Raman", "gruneisen_parameter": 0.89, "slope_cm-1_per_GPa": 1.4, "kinetic_energy_and_motion": "O 54%, Sn 46%"}, {"frequency_cm-1": 341, "symmetry": "B2u", "allowed_in": "infrared", "gruneisen_parameter": 1.42, "slope_cm-1_per_GPa": 2.3, "kinetic_energy_and_motion": "Ti 37%, Sn 33%, O 30%"}, {"frequency_cm-1": 345, "symmetry": "B1u", "allowed_in": "infrared", "gruneisen_parameter": 1.1, "slope_cm-1_per_GPa": 1.8, "kinetic_energy_and_motion": "Ti 66%, Sn 26%"}, {"frequency_cm-1": 384, "symmetry": "B1g", "allowed_in": "Raman", "gruneisen_parameter": 0.51, "slope_cm-1_per_GPa": 0.9, "kinetic_energy_and_motion": "O 100%"}, {"frequency_cm-1": 401, "symmetry": "B1u", "allowed_in": "infrared", "gruneisen_parameter": 1.92, "slope_cm-1_per_GPa": 3.7, "kinetic_energy_and_motion": "O 83%"}, {"frequency_cm-1": 432, "symmetry": "B2u", "allowed_in": "infrared", "gruneisen_parameter": 1.87, "slope_cm-1_per_GPa": 3.9, "kinetic_energy_and_motion": "O 97%; stretches Ti–O"}, {"frequency_cm-1": 438, "symmetry": "B3g", "allowed_in": "Raman", "gruneisen_parameter": 1.6, "slope_cm-1_per_GPa": 3.4, "kinetic_energy_and_motion": "O 100%"}, {"frequency_cm-1": 466, "symmetry": "B3u", "allowed_in": "infrared", "gruneisen_parameter": 1.64, "slope_cm-1_per_GPa": 3.7, "kinetic_energy_and_motion": "O 89%; stretches Sn–O"}, {"frequency_cm-1": 471, "symmetry": "B2g", "allowed_in": "Raman", "gruneisen_parameter": 1.43, "slope_cm-1_per_GPa": 3.3, "kinetic_energy_and_motion": "O 100%; stretches Sn–O"}, {"frequency_cm-1": 494, "symmetry": "B1u", "allowed_in": "infrared", "gruneisen_parameter": 1.42, "slope_cm-1_per_GPa": 3.4, "kinetic_energy_and_motion": "O 89%; stretches Sn–O"}, {"frequency_cm-1": 504, "symmetry": "Ag", "allowed_in": "Raman", "gruneisen_parameter": 1.42, "slope_cm-1_per_GPa": 3.5, "kinetic_energy_and_motion": "O 93%; stretches Sn–O"}, {"frequency_cm-1": 518, "symmetry": "B3g", "allowed_in": "Raman", "gruneisen_parameter": 1.27, "slope_cm-1_per_GPa": 3.2, "kinetic_energy_and_motion": "O 98%; stretches Sn–O"}, {"frequency_cm-1": 519, "symmetry": "B1u", "allowed_in": "infrared", "gruneisen_parameter": 1.32, "slope_cm-1_per_GPa": 3.3, "kinetic_energy_and_motion": "O 92%; stretches Sn–O"}, {"frequency_cm-1": 530, "symmetry": "Ag", "allowed_in": "Raman", "gruneisen_parameter": 1.35, "slope_cm-1_per_GPa": 3.5, "kinetic_energy_and_motion": "O 92%; stretches Sn–O"}, {"frequency_cm-1": 536, "symmetry": "B2g", "allowed_in": "Raman", "gruneisen_parameter": 1.16, "slope_cm-1_per_GPa": 3.0, "kinetic_energy_and_motion": "O 98%; stretches Sn–O"}, {"frequency_cm-1": 537, "symmetry": "B3u", "allowed_in": "infrared", "gruneisen_parameter": 1.18, "slope_cm-1_per_GPa": 3.1, "kinetic_energy_and_motion": "O 98%; stretches Sn–O"}, {"frequency_cm-1": 543, "symmetry": "B2u", "allowed_in": "infrared", "gruneisen_parameter": 1.19, "slope_cm-1_per_GPa": 3.1, "kinetic_energy_and_motion": "O 97%; stretches Sn–O"}, {"frequency_cm-1": 552, "symmetry": "B3g", "allowed_in": "Raman", "gruneisen_parameter": 2.54, "slope_cm-1_per_GPa": 6.8, "kinetic_energy_and_motion": "O 96%; stretches Sn–O"}, {"frequency_cm-1": 552, "symmetry": "B2u", "allowed_in": "infrared", "gruneisen_parameter": 2.12, "slope_cm-1_per_GPa": 5.7, "kinetic_energy_and_motion": "O 94%; stretches Sn–O"}, {"frequency_cm-1": 557, "symmetry": "B1u", "allowed_in": "infrared", "gruneisen_parameter": 1.41, "slope_cm-1_per_GPa": 3.8, "kinetic_energy_and_motion": "O 92%; stretches Sn–O"}, {"frequency_cm-1": 562, "symmetry": "B2g", "allowed_in": "Raman", "gruneisen_parameter": 1.17, "slope_cm-1_per_GPa": 3.2, "kinetic_energy_and_motion": "O 96%; stretches Sn–O"}, {"frequency_cm-1": 590, "symmetry": "B3g", "allowed_in": "Raman", "gruneisen_parameter": 2.33, "slope_cm-1_per_GPa": 6.7, "kinetic_energy_and_motion": "O 95%; stretches Sn–O"}, {"frequency_cm-1": 593, "symmetry": "B3u", "allowed_in": "infrared", "gruneisen_parameter": 2.35, "slope_cm-1_per_GPa": 6.8, "kinetic_energy_and_motion": "O 95%; stretches Sn–O"}, {"frequency_cm-1": 597, "symmetry": "B2g", "allowed_in": "Raman", "gruneisen_parameter": 2.25, "slope_cm-1_per_GPa": 6.5, "kinetic_energy_and_motion": "O 95%; stretches Sn–O"}, {"frequency_cm-1": 598, "symmetry": "Ag", "allowed_in": "Raman", "gruneisen_parameter": 1.12, "slope_cm-1_per_GPa": 3.2, "kinetic_energy_and_motion": "O 98%; stretches Sn–O"}, {"frequency_cm-1": 601, "symmetry": "B1u", "allowed_in": "infrared", "gruneisen_parameter": 1.19, "slope_cm-1_per_GPa": 3.5, "kinetic_energy_and_motion": "O 96%; stretches Sn–O"}, {"frequency_cm-1": 602, "symmetry": "B2u", "allowed_in": "infrared", "gruneisen_parameter": 2.22, "slope_cm-1_per_GPa": 6.5, "kinetic_energy_and_motion": "O 93%; stretches Sn–O"}, {"frequency_cm-1": 612, "symmetry": "Ag", "allowed_in": "Raman", "gruneisen_parameter": 1.79, "slope_cm-1_per_GPa": 5.3, "kinetic_energy_and_motion": "O 99%; stretches Sn–O"}, {"frequency_cm-1": 621, "symmetry": "B3u", "allowed_in": "infrared", "gruneisen_parameter": 2.19, "slope_cm-1_per_GPa": 6.6, "kinetic_energy_and_motion": "O 94%; stretches Sn–O"}, {"frequency_cm-1": 674, "symmetry": "B1u", "allowed_in": "infrared", "gruneisen_parameter": 1.71, "slope_cm-1_per_GPa": 5.6, "kinetic_energy_and_motion": "O 96%; stretches Sn–O"}, {"frequency_cm-1": 700, "symmetry": "Ag", "allowed_in": "Raman", "gruneisen_parameter": 1.65, "slope_cm-1_per_GPa": 5.6, "kinetic_energy_and_motion": "O 98%; stretches Sn–O"}, {"frequency_cm-1": 729, "symmetry": "B1u", "allowed_in": "infrared", "gruneisen_parameter": 1.62, "slope_cm-1_per_GPa": 5.7, "kinetic_energy_and_motion": "O 99%; stretches Sn–O"}, {"frequency_cm-1": 734, "symmetry": "Ag", "allowed_in": "Raman", "gruneisen_parameter": 1.59, "slope_cm-1_per_GPa": 5.7, "kinetic_energy_and_motion": "O 99%; stretches Sn–O"}, {"frequency_cm-1": 741, "symmetry": "Ag", "allowed_in": "Raman", "gruneisen_parameter": 1.58, "slope_cm-1_per_GPa": 5.7, "kinetic_energy_and_motion": "O 99%; stretches Sn–O"}, {"frequency_cm-1": 745, "symmetry": "B1u", "allowed_in": "infrared", "gruneisen_parameter": 1.57, "slope_cm-1_per_GPa": 5.7, "kinetic_energy_and_motion": "O 98%; stretches Sn–O"}, {"frequency_cm-1": 770, "symmetry": "Ag", "allowed_in": "Raman", "gruneisen_parameter": 1.62, "slope_cm-1_per_GPa": 6.0, "kinetic_energy_and_motion": "O 100%; stretches Sn–O"}], "bulk_modulus_GPa": 207, "percent_change_of_axes_for_1_percent_of_volume": {"a": 0.4, "b": 0.41, "c": 0.18}}, "ground_state": {"method": "r²SCAN", "program": "dft", "energy_above_hull_meV_per_atom": 15, "magnetic_order": "none"}, "notes_on_the_results": {"notes": ["A separate calculation of its harmonic spectrum, by frozen waves, found no imaginary mode at its own wavevectors."]}, "run_times": {"this_property": ["r²SCAN relaxation in a fixed cell, 6 runs (24 atoms, 128 k-points): from 9 s (1 step) to 19 s (4 steps) on 16 vCPUs (AMD EPYC), summing to 87 s.", "r²SCAN DFPT Γ-point phonons with their ground state, 3 runs (24 atoms, 72 k-points): 63 to 67 s each on 16 vCPUs (AMD EPYC), summing to 3.2 min.", "Together these used 75 vCPU-minutes."]}}